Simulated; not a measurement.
{"formula": "Ba3La3YTe8", "space_group": "R-3m", "property": "electric field gradients and quadrupole couplings", "method": {"name": "r²SCAN+rVV10", "program": "dft", "known_error": "In our tests on 74 crystals, 83 quadrupole couplings of various elements lay typically 10% from the measured ones, and within 25% four times in five, though small ones can be far off."}, "notes": ["The gradients are for atoms at rest. Vzz is the tensor's principal value of largest size. A coupling is the size of eQVzz/h, for the isotope's tabulated quadrupole moment Q (Stone, IAEA, INDC(NDS)-0833, 2021). A site's number counts its element's sites in the structure's order.", "Spin–orbit coupling is left out, which can move the gradients at and beside Te. In our tests it moved some heavy elements' by next to nothing, and Bi's in Bi₂Se₃ by over half."], "caution": "Some of these results are doubtful; see the notes after them.", "structure": {"cell": {"a": 9.25, "c": 23.929}, "sites": [["Ba", "9d", 0.5, 0, 0.5], ["La", "9e", 0.5, 0, 0], ["Y", "3a", 0, 0, 0], ["Te", "6c", 0, 0, 0.2563], ["Te", "18h", 0.1622, 0.8378, 0.074]], "relaxed_in": "r²SCAN+rVV10", "starting_structure": "a calculated one from the Alexandria database"}, "values": {"sites": {"Ba": {"Vzz_1e21_V_per_m2": -3.19, "asymmetry": 0.06, "isotope": "137Ba", "quadrupole_coupling_size_MHz": 18.2, "highest_NQR_line_MHz": 9.1}, "La": {"Vzz_1e21_V_per_m2": -1.32, "asymmetry": 0.45, "Vzz_axis": "at right angles to c", "isotope": "139La", "quadrupole_coupling_size_MHz": 6.56, "highest_NQR_line_MHz": 1.38}, "Y": {"Vzz_1e21_V_per_m2": 0.05, "asymmetry": 0.0}, "Te1": {"Vzz_1e21_V_per_m2": 1.08, "asymmetry": 0.0}, "Te2": {"Vzz_1e21_V_per_m2": 2.59, "asymmetry": 0.29}}}, "ground_state": {"method": "r²SCAN+rVV10", "program": "dft", "energy_above_hull_meV_per_atom": 41, "magnetic_order": "none"}, "notes_on_the_results": {"notes": ["At Ba, Y, Te1 and Te2, a coarser mesh of k-points may change the gradient by up to a quarter, or by 0.04 × 10²¹ V/m² where it is small.", "The remaining notes are on the crystal's structure and ground state.", "The ground state's Fermi level lies about 0.7 eV above a gap of about 1.3 eV, with 2 electrons between them for every 15 atoms."]}, "run_times": {"this_property": ["r²SCAN+rVV10 single point with electric field gradients, 2 runs (15 atoms): 20 s (196 k-points) and 26 s (7×7×7 k-mesh) on 16 vCPUs (AMD EPYC)."]}}